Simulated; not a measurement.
{"formula": "Ni2SeS3", "space_group": "P-3m1", "property": "band gap", "method": {"name": "HSE06, without phonons or spin–orbit coupling", "program": "dft", "known_error": "In our tests HSE06 closed several narrow gaps, of up to 0.3 eV, and an optical one of 0.75 eV. A zero can also be false where the real crystal has a lower symmetry."}, "notes": ["The calculation keeps the crystal's symmetry, so it could miss a gap that needs orbitals or charges to order, or atoms to pair."], "values": {"band_gap_eV": 0.0}, "structure": {"cell": {"a": 6.787, "c": 4.869}, "sites": [["Ni", "1a", 0, 0, 0], ["Ni", "3e", 0.5, 0, 0], ["Se", "2d", "1/3", "2/3", 0.2801], ["S", "6i", 0.1688, 0.8312, 0.7712]], "relaxed_in": "r²SCAN+rVV10", "starting_structure": "a calculated one from the Alexandria database"}, "ground_state": {"method": "r²SCAN+rVV10", "program": "dft", "energy_above_hull_meV_per_atom": 85, "band_gap_eV": 0.0, "magnetic_order": "none", "kind_of_order_is_decided_in_this_method": false}, "run_times": {"this_property": ["HSE06 single point with band energies (12 atoms, 96 k-points, bands at 9 k-points): 68 s on 16 vCPUs (Intel Xeon).", "HSE06 single point (12 atoms, 96 k-points): 25 s on 16 vCPUs (Intel Xeon).", "Together these used 25 vCPU-minutes."]}}